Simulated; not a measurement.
{"formula": "Fe3Ge", "space_group": "Pmmn", "property": "magnetic ground state among collinear orders", "method": {"name": "r²SCAN", "program": "dft", "known_error": "On metals of V to Ni other than oxides and halides in our tests, it told rightly whether a magnet has a net moment or is an antiferromagnet in 82 of 96, made strong magnets' net moments 14% too large on average, and gave moments to 13 of 22 that have no magnetic order. Its competing phases and elements may have used any of our builds. Put on one zero, their energies agreed within 0.13 meV per atom in nine of ten, but about one magnetic run in fifty ended in another state."}, "notes": ["The moments are spins alone, and a site's is that within a sphere whose radius is about 0.4 of its atom's shortest bond.", "A label such as Fe1 counts that element's sites, in the structure's order.", "Moments that are too large can reverse the polarisation's sign, as they do in iron.", "r²SCAN puts the magnetic metals Cr, Fe and Co too low in energy beside many of their compounds, so one that has been made can seem unstable, most of all where that element is among its competing phases.", "In our tests r²SCAN made most magnetic metals' net moments too large, a few by over half. A weak moment can be several times too large, and even a large one may not be real."], "caution": "Some of these results are doubtful; see the notes after them.", "structure": {"origin_choice": 2, "cell": {"a": 4.247, "b": 5.085, "c": 4.569}, "sites": [["Fe", "2a", 0.25, 0.25, 0.1432], ["Fe", "4e", 0.25, 0.5098, 0.651], ["Ge", "2b", 0.25, 0.75, 0.1649]], "relaxed_in": "r²SCAN", "starting_structure": "a guess, made by putting other elements into a known structure and scaling its cell"}, "values": {"magnetic_order": "ferromagnetic", "kind_of_order_is_decided_in_this_method": true, "net_moment_μB_per_formula_unit": 7.83, "magnetisation_T": 1.85, "site_moments_μB": {"Fe1": 2.72, "Fe2": 2.71, "Ge": -0.09}, "spin_polarisation_at_fermi_level_percent": -24, "list_of_orders": [{"order": "parallel spins", "energy_meV_per_magnetic_atom": 0}, {"order": "spins opposed in none of the Fe2–Fe2 pairs at 2.44 Å, half at 2.53 Å, none of the Fe1–Fe2 pairs at 2.61 Å, half at 2.62 Å and none at 2.67 Å", "energy_meV_per_magnetic_atom": 91}, {"order": "spins opposed in none of the Fe2–Fe2 pairs at 2.44 Å, none at 2.53 Å, all of the Fe1–Fe2 pairs at 2.61 Å, none at 2.62 Å and none at 2.67 Å", "energy_meV_per_magnetic_atom": 93}, {"order": "spins opposed in all of the Fe2–Fe2 pairs at 2.44 Å, half at 2.53 Å, none of the Fe1–Fe2 pairs at 2.61 Å, half at 2.62 Å and none at 2.67 Å", "energy_meV_per_magnetic_atom": 137}]}, "measured": ["Measured on Fe3Ge (P63/mmc): net moment 1.5 μB/atom (by magnetisation measurements).", "Measured on Fe3Ge (Ni3Sn type (D019), P63/mmc): saturation moment per atom 1.65 μB (extrapolated to 0 K).", "Measured on Fe3Ge (hexagonal, P63/mmc): saturation moment per atom 1.5 μB.", "Measured on Fe3Ge (hexagonal D0_19 (ε), P63/mmc): saturation moment per atom 1.65 μB (0 K)."], "ground_state": {"method": "r²SCAN", "program": "dft", "energy_above_hull_meV_per_atom": 71}, "notes_on_the_results": {"notes": ["By their coarse meshes of k-points, the list's energies can be several meV off.", "The polarisation is averaged over about 0.1 eV, and is negative since it favours the minority spin.", "The search of magnetic orders also led to another form, with space group I4/mmm and 12.08 Å³ per atom, which is 15 meV per atom lower. That form is ferromagnetic, with moments of up to 2.74 μB within atomic spheres.", "The crystal lies 71 meV per atom above another structure of this formula, one from the Materials Project in space group Pm-3m.", "This is the lowest state, but for one that is told of below, found from 19 collinear starts. The list's distances and energies, per Fe, are from rougher runs with fewer k-points, on the structure relaxed from parallel spins. With the two compared states relaxed and with the full k-points, the best other state lies 31 meV per Fe higher. The list leaves out further states, from +111 up.", "The best other state, which lay at +91 meV per Fe in the rougher runs, has relaxed into a structure that differs from the ground state's by a strain of up to 8.1% and shifts of up to 0.50 Å. A start with parallel spins that is relaxed from there ends in another form, 15 meV per atom below the one whose results are given here. So the difference between the orders holds a change of structure, and isn't only a coupling of the spins."]}}